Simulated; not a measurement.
{"formula": "Ni5Zn4Al", "space_group": "P4/mmm", "property": "orbital make-up of the electronic states", "method": {"name": "r²SCAN, with Löwdin's projections of the states", "program": "our DFT code", "known_error": "In our tests on 61 crystals, our DFT code and VASP agreed within 0.05 eV on a centre and 1 point on a share nine times in ten, but another choice of orbitals often changes a share by 10 to 60% of itself, and typically moves a centre by 0.1 eV, or by 0.3 for an early metal's d and 0.7 for a metal's p."}, "notes": ["Our DFT code projects the states on free atoms' orbitals, made orthogonal by Löwdin's method, and our own script averages over energy, so counts and shares are approximate.", "A shell's centre is the mean energy of the middle 80% of its filled states, over all its element's atoms, and its marks are the means around their 10% and 90% points. Its count includes its share of the bonds, so a formally empty shell has one too.", "In our tests against measurement (in arXiv:1505.05245 and arXiv:2007.11150), r²SCAN put the d states of Zn and Cd 1.6 to 3.2 eV too high.", "Energies are from the Fermi level, and states are counted down to −12 eV, or −17 for Zn 3d and Al 3p. A shell may have gaps between its marks, so its centre is a mean and needn't be a level. Weight in a distant band can pull a mark far out, and the centre too.", "Densities of states are of both spins, and are converged to about 5%, except beside narrow peaks and in dips. Those at the Fermi level are averaged over about 0.1 eV, so beside a steep edge they take in its tail.", "The rest of the states lies in shells that aren't named, such as most elements' outer s, or in no orbital, as between the atoms. Most metals' empty p shells aren't projected on, so their neighbours' counts and shares take in part of that weight."], "structure": {"cell": {"a": 2.716, "c": 15.744}, "sites": [["Ni", "1a", 0, 0, 0], ["Ni", "2g", 0, 0, 0.2002], ["Ni", "2g", 0, 0, 0.4028], ["Zn", "2h", 0.5, 0.5, 0.0999], ["Zn", "2h", 0.5, 0.5, 0.2999], ["Al", "1d", 0.5, 0.5, 0.5]], "relaxed_in": "r²SCAN", "starting_structure": "a calculated one from the Alexandria database"}, "values": {"filled_shells": {"Ni 3d": {"electrons_per_atom": 9.0, "centre_eV": -1.97, "lower_mark_eV": -3.6, "upper_mark_eV": -1.0}, "Zn 3d": {"electrons_per_atom": 10.0, "centre_eV": -7.47, "lower_mark_eV": -8.0, "upper_mark_eV": -6.8}, "Al 3p": {"electrons_per_atom": 2.6, "centre_eV": -4.58, "lower_mark_eV": -8.5, "upper_mark_eV": -1.2}}, "states_at_the_fermi_level_per_eV_per_atom": 0.37, "mean_states_per_eV_per_atom_in_ranges_from_the_fermi_level": {"−1.5 to 0 eV": 1.11, "−0.3 to 0 eV": 0.34, "0 to 0.3 eV": 0.39, "0 to 1.5 eV": 0.34}, "shares_at_the_fermi_level_percent": {"Ni 3d": 59, "Al 3p": 8, "Zn 3d": 1, "the rest": 31}, "states_at_the_fermi_level_per_eV_per_atom_of_its_element": {"Ni 3d": 0.44, "Zn 3d": 0.01, "Al 3p": 0.31}}, "ground_state": {"method": "r²SCAN", "program": "our DFT code", "energy_above_hull_meV_per_atom": 3, "magnetic_order": "none"}, "notes_on_the_results": {"notes": ["Within 1.5 eV of the Fermi level the density of states, per eV and atom and averaged over about 0.1 eV, is highest (2.60) at −1.20 eV. It stays above half of that from −2.73 to −0.98 eV, which reaches beyond those 1.5 eV. Within 1.5 eV of the Fermi level it is lowest (0.24) at the upper end of that range."]}, "run_times": {"this_property": ["Our DFT code, r²SCAN single point with density of states (10 atoms, 507 k-points, 2,880-point k-mesh for the density of states): 17 s on 16 vCPUs (AMD EPYC)."]}}